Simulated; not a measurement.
{"formula": "Ti2VNi9", "space_group": "P4/mmm", "property": "relaxed structure and formation energy", "method": {"name": "r²SCAN", "program": "dft", "known_error": "On magnetic metals in our tests, it missed measured formation enthalpies by 0.08 eV per atom and volumes by 2% on average. Its competing phases and elements may have used any of our builds. Put on one zero, their energies agreed within 0.13 meV per atom in nine of ten, but about one magnetic run in fifty ended in another state."}, "notes": ["A learned potential took the relaxation's first steps, and DFT finished it. No distortion of lower symmetry was looked for, except any that an order of spins or orbitals brings, so the crystal may be unstable against one.", "The hull is built from a list of measured and predicted phases of these elements, in the same method. Most of those were relaxed by a learned potential and then loosely by DFT, which in a few left the potential's cell as it was.", "In our tests the cohesive energies of 22 transition metals missed by 0.4 eV per atom on average, and a compound carries its elements' errors in proportion.", "The states at the Fermi level are averaged over about 0.1 eV.", "A label such as Ni1 counts that element's sites, in the structure's order.", "The formation energy is relative to ω-Ti (lower in r²SCAN than its usual form), bcc V and ferromagnetic fcc Ni.", "r²SCAN can give a metal moments that are too large, or that the real one lacks, and can choose the wrong order."], "caution": "Some of these results are doubtful; see the notes after them.", "values": {"formation_energy_eV_per_atom": -0.345, "energy_above_hull_meV_per_atom": 40, "cohesive_energy_eV_per_atom": 5.0, "band_gap_eV": 0.0, "states_at_fermi_level_per_eV_per_atom": 0.33, "unenhanced_sommerfeld_coefficient_mJ_per_K2_per_mol_of_atoms": 0.78, "density_g_per_cm3": 8.28, "volume_Å3_per_atom": 11.28, "magnetic_order": "ferromagnetic", "kind_of_order_is_decided_in_this_method": false, "net_moment_μB_per_formula_unit": 1.26, "dimensions_of_bonding": 3, "is_polar": false, "nearest_neighbours_Å": {"Ni–Ni": 2.51, "Ti–Ni": 2.51, "V–Ni": 2.51}, "neighbours": {"Ti": "12 Ni (4 at 2.51, 4 at 2.52 and 4 at 2.53 Å) [cuboctahedron]", "V": "12 Ni at 2.51 Å [cuboctahedron]", "Ni1": "8 Ni at 2.51 Å and 4 V at 2.51 Å [cuboctahedron]", "Ni2": "8 Ni (4 at 2.51 and 4 at 2.52 Å) and 4 Ti at 2.53 Å [cuboctahedron]", "Ni3": "4 Ti at 2.51 Å and 8 Ni at 2.52 Å [cuboctahedron]", "Ni4": "2 V at 2.51 Å, 8 Ni (6 at 2.51 and 2 at 2.52 Å) and 2 Ti at 2.52 Å [cuboctahedron]"}, "shortest_distances_of_other_pairs_Å": {"Ti–Ti": 3.55, "V–V": 3.55, "Ti–V": 3.56}, "lowest_mixture_of_other_formulas": [{"formula": "TiNi3", "space_group": "P6_3/mmc", "share_of_atoms": 0.667, "formation_energy_eV_per_atom": -0.465, "structure_is_from": "the Materials Project"}, {"formula": "VNi3", "space_group": "I4/mmm", "share_of_atoms": 0.333, "formation_energy_eV_per_atom": -0.223, "structure_is_from": "the Materials Project"}], "energy_above_that_mixture_meV_per_atom": 40}, "structure": {"cell": {"a": 3.555, "c": 10.709}, "sites": [["Ti", "2g", 0, 0, 0.3322], ["V", "1a", 0, 0, 0], ["Ni", "1c", 0.5, 0.5, 0], ["Ni", "2e", 0, 0.5, 0.5], ["Ni", "2h", 0.5, 0.5, 0.3326], ["Ni", "4i", 0, 0.5, 0.1655]], "relaxed_in": "r²SCAN", "before_relaxation": {"source": "a calculated one from the Alexandria database", "space_group": "P4/mmm", "cell": {"a": 3.594, "c": 10.799}, "sites": [["Ti", "2g", 0, 0, 0.3321], ["V", "1a", 0, 0, 0], ["Ni", "1c", 0.5, 0.5, 0], ["Ni", "2e", 0, 0.5, 0.5], ["Ni", "2h", 0.5, 0.5, 0.3321], ["Ni", "4i", 0, 0.5, 0.1642]]}}, "notes_on_the_results": {"notes": ["Another structure of this formula, one from the Materials Project in space group P-6m2, lies 21 meV per atom below the crystal. That structure has a formation energy of −0.366 eV per atom and 11.2 Å³ per atom, and is listed with 48 atoms in its primitive cell. On its own mesh of k-points, that structure's gap is zero in r²SCAN.", "The magnetic order is undecided, since the lowest states are too close to rank with confidence."]}, "run_times": {"relaxation_and_ground_state": ["The learned potential PET-OMat, first guess at the structure, which DFT may not use (12 atoms): 7 s on 4 vCPUs (AMD EPYC).", "r²SCAN single point, 6 runs (12 atoms): from 16 s (324 k-points, light settings) to 43 s (512 k-points, spin-polarised, light settings) on 4 vCPUs (Intel Xeon), summing to 3.2 min.", "r²SCAN single point, 8 runs (spin-polarised): from 17 s (24 atoms, 162 k-points, light settings) to 2.7 min (48 atoms, 128 k-points, light settings) on 16 vCPUs (Intel Xeon), summing to 7.5 min.", "r²SCAN relaxation (12 atoms, 288 k-points, spin-polarised, 5 steps): 27 s on 16 vCPUs (Intel Xeon).", "r²SCAN single point, 2 runs (24 atoms, spin-polarised, light settings): 67 s (192 k-points) and 3.3 min (200 k-points) on 16 vCPUs.", "r²SCAN single point with band energies (12 atoms, 768 k-points, bands at 175 k-points, spin-polarised): 65 s on 16 vCPUs (Intel Xeon).", "Together these used 3.8 vCPU-hours."]}}